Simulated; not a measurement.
{"formula": "ZnV2Te4", "space_group": "I4_1/amd", "property": "plasma frequency and Fermi velocity", "method": {"name": "r²SCAN+rVV10", "program": "The DFT code and BoltzTraP2 26.3.1", "known_error": "In our tests on 28 metals, its plasma frequencies missed the measured ones by 13% in the median and were mostly too high, most of all in the magnets Fe and FeSn, at 1.7 and 2.6 times the measured."}, "notes": ["BoltzTraP2 interpolated the bands from 148 irreducible k-points. The sums over the Fermi surface are at 300 K, without spin–orbit coupling. The plasma frequency is Drude's, unscreened. All electrons are taken to have one mean free path λ, which isn't calculated. Correlations that make electrons heavier are left out.", "These are the figures of the magnetic order that is given, and can change much with that order.", "The remaining notes are on the crystal's structure and ground state.", "r²SCAN+rVV10 can give a metal moments that are too large, or that the real one lacks, and can choose the wrong order."], "caution": "Some of these results are doubtful; see the notes after them.", "structure": {"origin_choice": 2, "cell": {"a": 7.902, "c": 11.761}, "sites": [["Zn", "4a", 0, 0.75, 0.125], ["V", "8d", 0, 0, 0.5], ["Te", "16h", 0, 0.0064, 0.2645]], "relaxed_in": "r²SCAN+rVV10", "starting_structure": "a calculated one from the Open Quantum Materials Database"}, "values": {"plasma_frequency_eV": 0.85, "rms_fermi_velocity_1e5_m_per_s": 2.28, "resistivity_times_mean_free_path_1e-16_ohm_m2": 174, "lowest_plasma_frequency_eV": 0.8, "highest_plasma_frequency_eV": 0.96, "resistivity_times_mean_free_path_along_best_axis_1e-16_ohm_m2": 146, "resistivity_times_mean_free_path_along_worst_axis_1e-16_ohm_m2": 193, "spin_polarisation_of_current_percent": 23}, "ground_state": {"method": "r²SCAN+rVV10", "program": "dft", "energy_above_hull_meV_per_atom": 59, "magnetic_order": "ferromagnetic"}, "notes_on_the_results": {"notes": ["The plasma frequency is 0.80 eV in the ab plane and 0.96 along c, with a root mean square of 0.85.", "The resistivity times λ is 193 × 10⁻¹⁶ Ω m² in the ab plane and 146 along c, with a harmonic mean of 174.", "The mean plasma frequency is 0.67 eV for the majority spin and 0.53 eV for the minority spin, which add in squares. In these sums the two spins have 0.11 and 0.03 states per eV and atom, with root-mean-square velocities of 2.01 and 3.11 × 10⁵ m/s. With one relaxation time, the current's spin polarisation is 23%, in favour of the majority spin.", "In this method it has few carriers, whose number rests on a slight overlap of the bands, so these figures are only rough.", "The remaining notes are on the crystal's structure and ground state.", "The crystal's relaxation began in space group Fd-3m with 14 atoms in the primitive cell, and didn't keep that symmetry.", "Spin–orbit coupling takes the ground state's density of states at the Fermi level from 0.16 to 0.32 per eV per atom."]}, "run_times": {"this_property": ["r²SCAN+rVV10 single point with band energies, 5 runs (14 atoms, 245 k-points, spin-polarised): from 16 s (bands at 27 k-points) to 77 s (bands at 320 k-points) on 16 vCPUs (AMD EPYC), summing to 3.6 min.", "BoltzTraP2, band interpolation and Boltzmann transport, 3 runs (14 atoms): from 4 s (12 bands, 66 irreducible k-points) to 5 s (13 bands, 148 irreducible k-points) on 4 vCPUs (AMD EPYC), summing to 14 s.", "Together these used 58 vCPU-minutes."]}}